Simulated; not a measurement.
{"material": "amorphous In₃₇Sn₃₆Zn₂₇ oxide", "nominal_atomic_percent": {"In": 14.54, "O": 60.71, "Sn": 14.15, "Zn": 10.61}, "how_its_cells_were_made": "The learned potential PET-MAD-S 1.6 cooled 6 melts of about 99 atoms (starting temperature 3400 to 4000 K) at 75 to 87 K/ps, with its pressure corrected to DFT's, to 45% of their starting temperature, and then to 300 K in a few ps. VASP, in r²SCAN+rVV10 without spin, then relaxed each glass's atoms and volume at 0 K. Springs kept the hot anions from pairing. So fast a quench leaves more disorder than a real glass has, and the composition may really crystallise or unmix.", "cell": "Number 2 of 6. One cell's values scatter about the glass's.", "atoms_in_the_cell": {"In": 14, "O": 59, "Sn": 14, "Zn": 10}, "structure": {"method": "A learned potential's quench, last relaxed in r²SCAN+rVV10 by our DFT code.", "cubic_cell_side_angstrom": 10.694, "positions_angstrom": {"In": [[7.34, 2.89, 3.14], [8.72, 0.68, 6.44], [8.86, 6.85, 3.5], [6.26, 9.91, 3.84], [8.04, 3.76, 8.63], [3.66, 8.47, 1.57], [3.49, 4.49, 0.81], [4.71, 3.11, 8.73], [2.84, 4.57, 4.39], [1.41, 10.26, 5.51], [0.54, 0.56, 8.74], [0.1, 9.51, 0.87], [0.28, 6.93, 6.68], [3.05, 5.58, 7.86]], "O": [[6.36, 4.46, 2.0], [8.17, 8.7, 4.61], [10.14, 0.39, 4.87], [7.66, 10.1, 2.29], [7.43, 7.07, 1.68], [6.53, 6.62, 7.24], [3.92, 10.58, 8.89], [9.5, 4.52, 9.95], [0.59, 2.93, 2.04], [2.36, 6.18, 5.94], [4.53, 0.34, 4.42], [1.64, 7.14, 8.54], [10.38, 0.46, 2.11], [9.95, 10.11, 7.64], [0.9, 3.33, 5.13], [7.17, 8.06, 9.81], [6.63, 2.66, 9.55], [5.46, 1.58, 7.47], [4.22, 8.07, 10.21], [0.54, 8.36, 5.15], [6.14, 10.55, 10.54], [4.6, 5.96, 4.62], [1.93, 0.87, 3.9], [0.11, 4.9, 7.48], [3.58, 2.78, 5.27], [4.08, 6.26, 1.73], [5.58, 8.65, 5.48], [4.3, 5.26, 9.61], [1.57, 5.72, 3.18], [9.15, 2.94, 4.21], [9.24, 10.34, 10.33], [5.65, 1.72, 2.37], [9.06, 7.59, 7.42], [9.84, 7.58, 10.32], [9.51, 5.58, 1.91], [7.92, 4.45, 6.68], [2.99, 8.39, 3.81], [5.49, 8.38, 2.54], [9.93, 5.89, 5.07], [1.37, 9.64, 9.78], [10.15, 8.35, 2.66], [1.62, 8.01, 1.33], [1.59, 0.91, 7.05], [4.8, 4.47, 7.13], [8.16, 2.36, 1.27], [2.39, 3.59, 8.26], [3.25, 3.41, 2.62], [7.12, 0.82, 5.1], [4.24, 7.41, 7.73], [2.74, 9.1, 6.64], [1.5, 5.04, 0.05], [7.04, 5.44, 9.8], [6.18, 3.43, 4.79], [7.1, 6.13, 4.34], [0.35, 2.18, 9.94], [4.13, 2.61, 10.68], [9.43, 2.45, 7.34], [7.35, 9.79, 7.59], [3.39, 10.63, 1.57]], "Sn": [[7.38, 8.15, 6.33], [0.21, 1.9, 3.67], [8.53, 6.11, 0.26], [5.34, 1.79, 5.56], [5.79, 6.25, 2.74], [3.67, 1.43, 2.92], [6.19, 5.12, 5.86], [3.8, 7.73, 5.58], [0.61, 4.0, 9.22], [8.84, 8.93, 8.94], [2.98, 8.85, 8.69], [1.2, 7.62, 3.39], [9.76, 4.02, 5.87], [5.63, 6.8, 9.2]], "Zn": [[0.51, 4.77, 1.9], [4.27, 0.57, 10.69], [1.06, 6.97, 10.39], [6.12, 2.93, 0.71], [10.01, 2.07, 0.87], [7.68, 0.61, 0.7], [9.26, 10.01, 3.43], [5.86, 10.66, 8.57], [2.14, 2.6, 6.52], [6.73, 8.88, 0.94]]}}, "density": {"method": "The volume that VASP's r²SCAN+rVV10 gave after the learned potential's quench.", "known_error": "It was 4% from the measured density (root mean square) in 45 oxide glasses and dense films.", "g_per_cm3": 6.61}, "thermal_conductivity": {"method": "Calculated by the harmonic theory of Allen and Feldman, in r²SCAN+rVV10 without spin, by our plane-wave PAW DFT code. That relaxed the cell's atoms again at its volume, to 0.003 eV/Å, and found its force constants by perturbation theory, at 500 eV and Γ. They were interpolated to 4×4×4 wavevectors, with the long-ranged forces of the Born charges. A mode's diffusivity sums its couplings to the others by the heat flux, and we gave that sum's delta function a Gaussian's standard deviation of 1 meV, which is four spacings of the lower half of the modes. The modes have Bose–Einstein statistics, and the structure is frozen at every temperature. Anharmonicity, the long free paths of sound waves, any electrons' heat and a film's interfaces are left out.", "known_error": "It usually reads low, and it failed its check on films. For about 55 bulk oxide glasses at room temperature, it gave a median 0.8 of the measured value, and 0.65 to 1.1 for eight in ten. About a quarter of those were measured as diffusivities, which we multiplied by our own heat capacities. For 19 oxide and nitride films the median was 0.8 too, but that range was 0.5 to 1.6, and it predicted the changes between one laboratory's films no better than assuming none. In–Zn and In–Ga–Zn oxides read 0.45 to 0.75, and no oxide of Hf or Zr could be checked. Other temperatures are nearly unchecked, and the cold values can be much lower still, as Si₃N₄'s was at 100 K.", "at_300_k_w_per_m_k": 0.838, "along_x_y_and_z_at_300_k_w_per_m_k": [0.828, 0.791, 0.893], "by_temperature_w_per_m_k": {"100 K": 0.471, "150 K": 0.617, "200 K": 0.718, "250 K": 0.788, "300 K": 0.838, "400 K": 0.897, "500 K": 0.93, "600 K": 0.949}}, "dielectric_response": {"method": "Perturbation theory in r²SCAN+rVV10 by our DFT code, on a shifted 2×2×2 mesh, with the ions' part from the harmonic modes at Γ. One soft mode can dominate that part in a cell.", "known_error": "These weren't themselves checked against measurements. In 356 oxide cells both constants were a median 2% above those of a method in VASP, whose static constant erred by about 25% against measured oxides. That one was 1.6 to 1.8 times too high for five of nine films with much La or Zr, and only 0.4 to 0.6 of the four highest measured constants, those of Nb₂O₅, SrTa₂O₆, LaLuO₃ and a bismuth borate.", "electronic_dielectric_constant": 4.49, "static_dielectric_constant": 16.2, "mean_born_charges_e": {"In": 3.34, "O": -2.12, "Sn": 4.02, "Zn": 2.18}}, "run_times": ["r²SCAN+rVV10 relaxation, perturbation theory with a field and Allen–Feldman sums in our DFT code (97 atoms): 578 s on 16 vCPUs (AMD EPYC)."]}